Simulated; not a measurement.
{"formula": "Si", "space_group": "Fd-3m", "property": "relaxed structure and ground state", "method": {"name": "PBEsol", "program": "dft", "in_general": "The crystal is relaxed with density functional theory in a plane-wave PAW code, using PBEsol, a GGA functional, with spin. DFT starts from a learned potential's guess (PET-MAD or PET-OMat) where that lies near the starting structure, and from the starting structure too where the guess goes far. A few collinear magnetic orders are tried wherever a moment survives, and the relaxation keeps the starting symmetry unless such an order lowers it. All this is at 0 K, for perfectly ordered crystals, without zero-point energy, spin–orbit coupling, a Hubbard U or long-range dispersion forces."}, "structure": {"origin_choice": 2, "cell": {"a": 5.434}, "sites": [["Si", "8a", 0.125, 0.125, 0.125]], "relaxed_in": "PBEsol", "starting_structure": "a measured one from the Crystallography Open Database", "before_relaxation": {"space_group": "Fd-3m", "origin_choice": 2, "cell": {"a": 5.431}, "sites": [["Si", "8a", 0.125, 0.125, 0.125]]}}, "values": {"volume_Å3_per_atom": 20.05, "density_g_per_cm3": 2.33, "formation_energy_eV_per_atom": 0.0, "band_gap_eV": 0.46, "least_direct_gap_eV": 2.52, "magnetic_order": "none"}, "measured": ["Measured at an unlisted temperature: a = 5.431 Å (Nyman et al., Journal of the American Chemical Society, 2009; COD 4104917). The relaxed volume is 0.2% larger."], "notes_on_the_results": {"notes": ["Relaxed Si: space group Fd-3m, 2 atoms in the primitive cell, 20.05 Å³ per atom, 2.33 g/cm³", "Neighbours: Si has 4 Si at 2.35 Å [tetrahedron].", "Formation energy: 0.000 eV per atom, from Si (space group Fd-3m).", "Magnetism: no moments survive from a start with parallel spins.", "Band gap (PBEsol): 0.46 eV, indirect, from Γ to a point near k = (0.86, 0, 0). The least direct gap is 2.52 eV, at Γ. Here k is in the reciprocal axes of the conventional cell."]}, "run_times": {"this_calculation": ["PBEsol single point, 2 runs (2 atoms): 1 s (6×6×6 k-mesh, spin-polarised) and 1 s (1,024 k-points) on 4 vCPUs (Intel Xeon).", "PBEsol relaxation (2 atoms, 432 k-points, 4 steps): 2 s on 4 vCPUs (Intel Xeon).", "PBEsol single point with band energies, 2 runs (2 atoms, 8×8×8 k-mesh): 1 s (bands at 109 k-points) and 4 s (bands at 12 k-points) on 4 vCPUs (Intel Xeon).", "Together these used 36 vCPU-seconds."]}}